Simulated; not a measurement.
{"formula": "Sc6As5S", "space_group": "C2/m", "property": "orbital make-up of the electronic states", "method": {"name": "r²SCAN, with Löwdin's projections of the states", "program": "our DFT code", "known_error": "In our tests on 61 crystals, our DFT code and VASP agreed within 0.05 eV on a centre and 1 point on a share nine times in ten, but another choice of orbitals often changes a share by 10 to 60% of itself, and typically moves a centre by 0.1 eV, or by 0.3 for an early metal's d and 0.7 for a metal's p."}, "notes": ["Our DFT code projects the states on free atoms' orbitals, made orthogonal by Löwdin's method, and our own script averages over energy, so counts and shares are approximate.", "A shell's centre is the mean energy of the middle 80% of its filled states, over all its element's atoms, and its marks are the means around their 10% and 90% points. Its count includes its share of the bonds, so a formally empty shell has one too.", "Energies are from the Fermi level, and states are counted down to −17 eV. A shell may have gaps between its marks, so its centre is a mean and needn't be a level. Weight in a distant band can pull a mark far out, and the centre too.", "Densities of states are of both spins, and are converged to about 5%, except beside narrow peaks and in dips. Those at the Fermi level are averaged over about 0.1 eV, so beside a steep edge they take in its tail.", "The rest of the states lies in shells that aren't named, such as most elements' outer s, or in no orbital, as between the atoms. Most metals' empty p shells aren't projected on, so their neighbours' counts and shares take in part of that weight.", "The d shell of Sc is wide enough to take in part of the neighbours' states, so its weight in the filled states and at the Fermi level can be too high."], "values": {"filled_shells": {"Sc 3d": {"electrons_per_atom": 1.8, "centre_eV": -3.08, "lower_mark_eV": null, "upper_mark_eV": -1.1}, "As 4s": {"electrons_per_atom": 1.6, "centre_eV": -11.21, "lower_mark_eV": -11.9, "upper_mark_eV": -10.3}, "As 4p": {"electrons_per_atom": 4.1, "centre_eV": -3.11, "lower_mark_eV": -4.8, "upper_mark_eV": -1.8}, "S 3p": {"electrons_per_atom": 4.8, "centre_eV": -4.88, "lower_mark_eV": -5.6, "upper_mark_eV": -3.2}}, "states_at_the_fermi_level_per_eV_per_atom": 0.18, "mean_states_per_eV_per_atom_in_ranges_from_the_fermi_level": {"−1.5 to 0 eV": 0.12, "−0.3 to 0 eV": 0.15, "0 to 0.3 eV": 0.23, "0 to 1.5 eV": 0.55}, "shares_at_the_fermi_level_percent": {"Sc 3d": 82, "As 4p": 12, "S 3p": 1, "the rest": 5}, "states_at_the_fermi_level_per_eV_per_atom_of_its_element": {"Sc 3d": 0.3, "As 4s": 0.001, "As 4p": 0.051, "S 3p": 0.032}}, "structure": {"cell": {"a": 6.658, "b": 11.524, "c": 6.654, "beta": 109.48}, "sites": [["Sc", "4i", 0.2503, 0, 0.751], ["Sc", "8j", 0.2498, 0.3334, 0.7498], ["As", "2a", 0, 0, 0], ["As", "4g", 0, 0.3333, 0], ["As", "4h", 0, 0.1667, 0.5], ["S", "2d", 0, 0.5, 0.5]], "relaxed_in": "r²SCAN", "starting_structure": "a calculated one from the Alexandria database"}, "ground_state": {"method": "r²SCAN", "program": "our DFT code", "energy_above_hull_meV_per_atom": 0, "magnetic_order": "none"}, "notes_on_the_results": {"notes": ["Part of Sc 3d lies far down, among the s bands, which pull its lower mark down to −8.1 eV, so that isn't given as a value.", "Within 1.5 eV of the Fermi level the density of states, per eV and atom and averaged over about 0.1 eV, is highest (1.10) at the upper end of that range. Within 1.5 eV of the Fermi level it is lowest (0.081) at −0.90 eV."]}, "run_times": {"this_property": ["Our DFT code, r²SCAN single point with density of states (12 atoms, 294 k-points, 1,584-point k-mesh for the density of states): 49 s on 16 vCPUs (AMD EPYC)."]}}